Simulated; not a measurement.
{"formula": "PdPt2F9", "space_group": "C2", "property": "lattice thermal conductivity", "of": {"temperature_K": 600}, "method": {"name": "the phonons' Boltzmann equation with three-phonon, four-phonon and isotope scattering but none by spins, and wave-like tunnelling between branches, on forces from r²SCAN", "program": "The DFT code, phono3py 4.13 and FourPhonon 1.3, with our own scripts for the force constants", "known_error": "In our tests near 300 K, some in PBEsol, crystals that were too anharmonic for this method or had imaginary modes came out at 0.3 to 4 times the measured value."}, "notes": ["Pd and Pt are ordered here on sites with like surroundings, over which a real sample may mix them at random. The conductivity is the ordered model's. Scattering by disorder is left out, so the disordered alloy's may be several times lower, above all where it mixes unlike masses.", "The forces are those of the antiferromagnetic state that was calculated, at 0 K. Heat that the spins carry is left out, and so is their scattering of phonons. That scattering would lower the lattice's part, above all where the spins are disordered. In our test at 300 K, MnF₂, MnO and MnTe, and NiO and Fe₂O₃ with a U, came out at 0.7 to 1.4 times their measured conductivities, but Cr₂O₃ at 3.4 times.", "Wavevectors q are in the reciprocal axes of the conventional cell.", "The values leave out spin–orbit coupling.", "The remaining notes are on the crystal's structure and ground state.", "r²SCAN can choose the wrong magnetic order, or give one to a crystal that really has none."], "caution": "Some of these results are doubtful; see the notes after them.", "structure": {"cell": {"a": 8.876, "b": 4.937, "c": 7.529, "beta": 92.91}, "sites": [["Pd", "2a", 0, 0, 0], ["Pt", "4c", 0.1709, 0.465, 0.6525], ["F", "2b", 0, 0.2999, 0.5], ["F", "4c", 0.0334, 0.6393, 0.8066], ["F", "4c", 0.1651, 0.1158, 0.2007], ["F", "4c", 0.1688, 0.7977, 0.4986], ["F", "4c", 0.1701, 0.1524, 0.8052]], "relaxed_in": "r²SCAN", "starting_structure": "a calculated one, made by putting other elements into a structure from the Materials Project or the Crystallography Open Database and relaxing it with the learned potential PET-OMat"}, "values": {"conductivity_W_per_m_K": null}, "ground_state": {"method": "r²SCAN", "program": "dft", "energy_above_hull_meV_per_atom": 79, "magnetic_order": "antiferromagnetic", "kind_of_order_is_decided_in_this_method": false}, "notes_on_the_results": {"notes": ["The conductivity isn't settled, since at 600 K the calculated widths of its phonons are on average 38.1% of their frequencies, counting none as over 100%, and we trust this perturbation theory only up to 8%. The fitted force constants give no imaginary phonon.", "The solution itself came to 0.64 W/(m K), as a mean over directions. That and the figures below may be far off, and count as no values. In our tests, crystals that were too anharmonic mostly came out at 0.4 to 0.9 times their measured conductivities, but CuI at 4 times. The force constants were fitted to the forces in 70 randomly displaced supercells, with Born charges found by perturbation theory with PBEsol+U, on the crystal as relaxed in that, with a U of 3.5 eV on Pd.", "By direction, the solution came to 0.62 W/(m K) along a, 0.60 along b and 0.69 along c.", "The heat capacity is 2.88 MJ/(m³ K). In displacements as large as classical thermal motion's, the cubic forces are 27% of the harmonic ones. The strongest bonds set that figure, which says little of a loosely held atom. Over all the modes, most of which carry little heat, the phonons' widths are on average 38.1% of their frequencies. Four-phonon collisions make 42% of the scattering of those that carry the heat.", "Half of the heat is carried by phonons below 61 cm⁻¹, and nine tenths below 286, in a spectrum that reaches 587 and whose widest gap runs from 390 to 464. Half is carried by free paths of over 0.19 nm, in modes that hold 3.1% of the heat capacity. Half is carried by phonons that are faster than 1.5 km/s, and half by those that live longer than 0.15 ps. These medians follow whichever modes still carry the heat, so more scattering can raise them.", "By frequency, in steps of 50 cm⁻¹ from zero, the shares of the heat are 42, 22, 11, 5, 5, 6, 0, 1, 0 and 3%, with 5% above 500. By branch, counted from the lowest at each wavevector, the first 6 carry 11, 28, 13, 3, 3 and 5%, and the other 30 together 38%.", "These are the 8 modes with the largest shares of the heat on this mesh of 770 wavevectors, each with its number of equivalent wavevectors, its frequency, speed and lifetime, and their joint share: branch 1 at q = (0, 1/11, 0), ×2, 1 cm⁻¹, 3.4 km/s, 1.5 ps, 2.9%; branch 2 at q = (1/5, 0, 0), ×2, 14 cm⁻¹, 2.7 km/s, 1.8 ps, 2.8%; branch 1 at q = (1/5, 0, 0), ×2, 11 cm⁻¹, 1.7 km/s, 2.4 ps, 1.5%; branch 3 at q = (0, 0, 1/7), ×2, 22 cm⁻¹, 3.6 km/s, 0.66 ps, 1.4%; branch 2 at q = (2/5, 1/11, −1/7), ×4, 35 cm⁻¹, 2.8 km/s, 0.69 ps, 1.3%; branch 2 at q = (0, 0, 1/7), ×2, 15 cm⁻¹, 2.3 km/s, 1.3 ps, 1.2%; branch 1 at q = (2/5, 1/11, 0), ×4, 21 cm⁻¹, 1.9 km/s, 1.0 ps, 0.9%; branch 3 at q = (1/5, 2/11, 1/7), ×4, 43 cm⁻¹, 3.4 km/s, 0.30 ps, 0.8%. The modes nearest Γ also stand for the longer waves that the mesh misses, so their shares, and those of the lowest frequencies, depend on the mesh. The four-phonon rates are sampled at random, so the lifetime and share of a mode that is scattered mostly that way can be far off.", "It would be 14% higher without four-phonon scattering, the same with one isotope of each element, and the same by relaxation times, which treat every collision as resisting the flow. Tunnelling between modes gives 90% of it, or 0.57 W/(m K), which is left out of the shares of the heat above. In grains of 100 nm, whose walls scatter every phonon, it is 0.64 W/(m K), or 100% as much. That includes 0.57 W/(m K) of tunnelling, which was calculated again with the walls' scattering added to the modes' widths. Of the heat in those grains, tunnelling aside, half is carried below 61 cm⁻¹ and nine tenths below 286, and the lowest three branches carry 51%. With tunnelling, the conductivity within such a grain is 0.62 W/(m K) along a, 0.60 along b and 0.69 along c. Tunnelling isn't calculated again for the mean values without four-phonon scattering and with one isotope of each element, but is held at 0.57 W/(m K).", "By the fitted force constants, the lowest optical mode at Γ is 48 cm⁻¹, moving the atoms mostly along b, with 77% of its kinetic energy on Pd, 12% on Pt and 11% on F; and the lowest mode of the waves that double the cell, at q = (0, 0, 1/2), is 11 cm⁻¹, moving the atoms mostly along b, with 67% of its kinetic energy on Pt and 32% on F. Under 40 cm⁻¹ the fit can be off by tens of cm⁻¹, and can hide a weak instability. A mode can be low because its atoms are heavy, so these shares needn't show which atom is held most loosely.", "At 600 K its phonons are strongly damped. Heat then also shifts their frequencies, which is left out, and can change the value by a third or more.", "A separate calculation of its harmonic spectrum, by frozen waves, found no imaginary mode at its own wavevectors.", "The remaining notes are on the crystal's structure and ground state.", "The crystal's relaxation began in space group P321 with 12 atoms in the primitive cell, and didn't keep that symmetry.", "The magnetic order is undecided, since the states that were compared may fill their orbitals differently.", "Against the structure on which the magnetic orders were first compared, the lowest one's relaxation strains the crystal by up to 4.7% and shifts atoms by up to 0.24 Å.", "Without a U, the gap in r²SCAN of a compound with moments on an open d shell can be several times too narrow."]}, "run_times": {"this_property": ["Drawing of randomly displaced supercells: 3 s on 4 vCPUs (AMD EPYC).", "r²SCAN single point, 74 runs (spin-polarised): from 53 s (72 atoms, 15 k-points) to 7.2 min (120 atoms, 32 k-points) on 16 vCPUs, summing to 3.9 h.", "PBEsol+U single point, 4 runs (24 atoms, spin-polarised): from 11 s (16 k-points, light settings) to 32 s (36 k-points) on 4 vCPUs (AMD EPYC), summing to 80 s.", "PBEsol+U single point (24 atoms, 120 k-points, spin-polarised): 23 s on 16 vCPUs (AMD EPYC).", "PBEsol+U search for the lowest filling of the orbitals, 2 runs (24 atoms, 9 k-points, spin-polarised, light settings): 11 to 63 s each on 4 vCPUs (AMD EPYC).", "PBEsol+U relaxation (24 atoms, 60 k-points, spin-polarised, 8 steps): 25 s on 16 vCPUs (AMD EPYC).", "PBEsol+U single point with band energies, 2 runs (24 atoms, 120 k-points, spin-polarised): 30 s (bands at 24 k-points) and 43 s (bands at 85 k-points) on 16 vCPUs (AMD EPYC).", "PBEsol+U DFPT permittivity and Born charges with their ground state (24 atoms, 64 k-points, further k-points of its own for the field's response, spin-polarised): 1.9 min on 16 vCPUs (AMD EPYC).", "phono3py and FourPhonon, phonon Boltzmann transport with three-phonon scattering and randomly sampled four-phonon processes, after a fit of force constants to given forces (12 atoms, 770 three-phonon q-points): 8.8 min on 16 vCPUs (AMD EPYC).", "Together these used 65 vCPU-hours."]}}